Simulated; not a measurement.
{"formula": "Sr4Ca4Co5Fe3O24", "space_group": "P1", "property": "magnetic ground state among collinear orders", "method": {"name": "r²SCAN+U (U = 2.3 eV on Co and 2.5 eV on Fe)", "program": "dft", "known_error": "On oxides and halides with a U in our tests, it told rightly whether a magnet has a net moment or is an antiferromagnet in 158 of 184, missed measured ordered moments by 0.3 μB on average, and gave an order to 10 of 11 that really have none. Its competing phases and elements may have used any of our builds. Put on one zero, their energies agreed within 0.13 meV per atom in nine of ten, but about one magnetic run in fifty ended in another state."}, "notes": ["The moments are spins alone, and a site's is that within a sphere whose radius is about 0.4 of its atom's shortest bond.", "A label such as Co1 counts that element's sites, in the structure's order.", "The polarisation is averaged over about 0.1 eV."], "caution": "Some of these results are doubtful; see the notes after them.", "values": {"magnetic_order": "ferromagnetic", "kind_of_order_is_decided_in_this_method": true, "net_moment_μB_per_formula_unit": 27.0, "magnetisation_T": 0.71, "site_moments_μB": {"Co1": 2.51, "Co2": 2.31, "Co3": 2.5, "Co4": 2.3, "Co5": 2.61, "Fe1": 3.24, "Fe2": 3.42, "Fe3": 3.3, "O1": -0.05, "O2": 0.22, "O3": 0.24, "O4": 0.18, "O7": 0.25, "O10": 0.19, "O11": 0.23, "O12": -0.05, "O14": 0.2, "O16": 0.04, "O17": 0.09, "O18": 0.19, "O20": 0.18, "O21": 0.08, "O22": 0.04, "O23": 0.2}, "spin_polarisation_at_fermi_level_percent": 100, "whole_band_gap_of_the_insulating_spin_eV": 0.89, "list_of_orders": [{"order": "parallel spins", "energy_meV_per_magnetic_atom": 0}, {"order": "spins opposed in none of the Fe1–Fe3 pairs at 3.76 Å, none of the Co2–Co4 pairs at 3.76 Å, none of the Co3–Co5 pairs at 3.76 Å, all of the Co1–Fe1 pairs at 3.79 Å, none of the Co2–Co3 pairs at 3.79 Å, none of the Co1–Fe2 pairs at 3.83 Å and none of the Co2–Fe1 pairs at 3.84 Å", "energy_meV_per_magnetic_atom": 19.5}, {"order": "spins opposed in none of the Fe1–Fe3 pairs at 3.76 Å, none of the Co2–Co4 pairs at 3.76 Å, none of the Co3–Co5 pairs at 3.76 Å, none of the Co1–Fe1 pairs at 3.79 Å, none of the Co2–Co3 pairs at 3.79 Å, all of the Co1–Fe2 pairs at 3.83 Å and none of the Co2–Fe1 pairs at 3.84 Å", "energy_meV_per_magnetic_atom": 19.6}, {"order": "Co opposed to Fe (spins opposed in none of the Fe1–Fe3 pairs at 3.76 Å, none of the Co2–Co4 pairs at 3.76 Å, none of the Co3–Co5 pairs at 3.76 Å, all of the Co1–Fe1 pairs at 3.79 Å, none of the Co2–Co3 pairs at 3.79 Å, all of the Co1–Fe2 pairs at 3.83 Å and all of the Co2–Fe1 pairs at 3.84 Å)", "energy_meV_per_magnetic_atom": 103}, {"order": "spins opposed in all of the Fe1–Fe3 pairs at 3.76 Å, all of the Co2–Co4 pairs at 3.76 Å, all of the Co3–Co5 pairs at 3.76 Å, all of the Co1–Fe1 pairs at 3.79 Å, all of the Co2–Co3 pairs at 3.79 Å, all of the Co1–Fe2 pairs at 3.83 Å and all of the Co2–Fe1 pairs at 3.84 Å", "energy_meV_per_magnetic_atom": 247}]}, "structure": {"cell": {"a": 7.595, "b": 7.602, "c": 7.672, "alpha": 89.85, "beta": 90.08, "gamma": 90.21}, "sites": [["Sr", "1a", 0, 0, 0], ["Sr", "1a", 0.0016, 0.4947, 0.0065], ["Sr", "1a", -0.0003, 0.4994, 0.5112], ["Sr", "1a", 0.4987, 1.011, 0.4915], ["Ca", "1a", 0.5026, 0.0152, -0.0197], ["Ca", "1a", 0.5002, 0.5051, -0.0064], ["Ca", "1a", 0.5011, 0.5101, 0.4915], ["Ca", "1a", 0.9987, 0.0021, 0.5046], ["Co", "1a", 0.2508, 0.7556, 0.2487], ["Co", "1a", 0.2527, 0.254, 0.7488], ["Co", "1a", 0.253, 0.7528, 0.7485], ["Co", "1a", 0.7479, 0.2543, 0.7487], ["Co", "1a", 0.7482, 0.7532, 0.7483], ["Fe", "1a", 0.2528, 0.2536, 0.2497], ["Fe", "1a", 0.7463, 0.7547, 0.2481], ["Fe", "1a", 0.7477, 0.2533, 0.2493], ["O", "1a", -0.0001, 0.2261, 0.7125], ["O", "1a", 0.0153, 0.7272, 0.2466], ["O", "1a", 0.2537, 0.7383, 0.5172], ["O", "1a", 0.2735, 0.0196, 0.7362], ["O", "1a", 0.2143, 1.009, 0.2805], ["O", "1a", 0.2861, 0.2809, 0.4918], ["O", "1a", 0.2567, 0.7684, 0.9792], ["O", "1a", 0.2898, 0.5002, 0.2271], ["O", "1a", 0.2275, 0.2343, 1.0084], ["O", "1a", 0.2321, 0.4872, 0.7664], ["O", "1a", 0.4838, 0.7858, 0.2456], ["O", "1a", 0.5006, 0.2748, 0.7929], ["O", "1a", 0.5006, 0.2142, 0.2175], ["O", "1a", 0.5128, 0.7268, 0.7476], ["O", "1a", 0.7728, 0.2333, 0.0085], ["O", "1a", 0.7142, 0.5051, 0.2246], ["O", "1a", 0.7407, 0.7767, 0.0075], ["O", "1a", 0.7701, 0.4868, 0.7671], ["O", "1a", 0.7146, 0.2806, 0.4907], ["O", "1a", 0.7256, 0.0194, 0.7353], ["O", "1a", 0.744, 0.731, 0.4884], ["O", "1a", 0.7816, 1.0028, 0.2789], ["O", "1a", 0.9863, 0.7738, 0.7438], ["O", "1a", 0.9992, 0.2819, 0.2731]], "relaxed_in": "r²SCAN+U (U = 2.3 eV on Co and 2.5 eV on Fe)", "starting_structure": "a calculated one from the Materials Project"}, "ground_state": {"method": "r²SCAN+U", "program": "dft", "energy_above_hull_meV_per_atom": 73}, "notes_on_the_results": {"notes": ["By their coarse meshes of k-points, the list's energies can be several meV off.", "Started from a learned potential's guess instead, DFT relaxes the crystal into another form, with space group P1 and 11.07 Å³ per atom, which is 4 meV per atom lower. That form is ferromagnetic, with moments of up to 3.31 μB within atomic spheres.", "The pairs that O bridges at over 140° are Fe–O–Fe at 3.76 to 3.84 Å (157 to 163°); Co–O–Co at 3.76 to 3.84 Å (158 to 173°); and Co–O–Fe at 3.76 to 3.84 Å (158 to 169°).", "This is the lowest state found from 48 collinear starts. The list's distances and energies, per Co or Fe atom, are from rougher runs with fewer k-points, on the structure relaxed from parallel spins. With the two compared states relaxed and with the full k-points, the best other state (spins opposed in none of the Fe1–Fe3 pairs at 3.76 Å, none of Co2–Co4 at 3.76 Å, none of Co3–Co5 at 3.76 Å, none of Co1–Fe1 at 3.79 Å, none of Co2–Co3 at 3.79 Å, all of Co1–Fe2 at 3.83 Å and none of Co2–Fe1 at 3.84 Å) lies 14.5 meV per Co or Fe atom higher. The list leaves out further states, from +20 up.", "The electrons with a U may settle in several states, and this is the lowest that a search found in this cell.", "It is a half-metal, with its gap in the minority spin.", "The crystal comes out as a metal with its U, which suits insulators: a U favours moments, and an order of charges or orbitals that would open a gap can be missed."]}}